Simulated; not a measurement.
{"formula": "AuInTe2", "space_group": "Pbcn", "property": "one free layer's structure and bands, and the energy to peel it off the crystal", "method": {"name": "r²SCAN+rVV10, with HSE06 for the gap that is marked so", "program": "dft", "known_error": "In our tests its exfoliation energies lay within the wide scatter of measurements for three crystals and 35% under the one measurement for a fourth, the gaps of 11 monolayers were on average a fifth narrower than tunnelling spectra give on a substrate (which itself narrows them), and the ionisation energies of three dichalcogenides were within 0.15 eV of the usual values on a substrate, so that with the narrow gaps their affinities came out 0.4 to 0.6 eV too large, while wide-gap BN's ionisation energy was 1.5 eV too small. Those tests were all without HSE06."}, "notes": ["The layer's other figures leave out spin–orbit coupling.", "The layer was relaxed with about 14 Å of vacuum between its images, keeping its symmetry, and wasn't tested for distortions or unstable vibrations. Its cell is converged to about 0.3% by its stress, with any steps made between relaxations in fixed cells.", "The space group and the ground state are the bulk crystal's, as are the sizes of the errors in the later notes, though their warnings about the method hold for the layer too.", "The remaining notes are on the crystal's structure and ground state.", "The gap in r²SCAN+rVV10 is typically 20 to 30% too narrow, by our tests.", "With spin–orbit coupling a gap in r²SCAN+rVV10 is usually too narrow, so it needn't be nearer the real one than the gap without."], "caution": "Some of these results are doubtful; see the notes after them.", "structure": {"free_layer": {"layer_group_in_its_standard_setting": "p-42_1m", "cell": {"a": 6.232, "b": 6.232, "gamma": 90.0}, "columns": ["element", "x", "y", "height_Å"], "atoms": [["Au", 0.5, 0.0, -1.936], ["Au", 0.0, 0.5, 1.936], ["In", 0.0, 0.0, 0.0], ["In", 0.5, 0.5, 0.0], ["Te", 0.2097, 0.7097, -1.772], ["Te", 0.7903, 0.2903, -1.772], ["Te", 0.2903, 0.2097, 1.772], ["Te", 0.7097, 0.7903, 1.772]], "relaxed_in": "r²SCAN+rVV10"}, "bulk_crystal": {"cell": {"a": 6.305, "b": 12.98, "c": 6.225}, "sites": [["Au", "4c", 0, 0.0929, 0.25], ["In", "4c", 0, 0.7497, 0.25], ["Te", "8d", 0.2114, 0.3855, 0.041]], "relaxed_in": "r²SCAN+rVV10", "starting_structure": "a calculated one from the Open Quantum Materials Database"}}, "values": {"exfoliation_energy_meV_per_Å2": 23.5, "exfoliation_energy_meV_per_atom": 115, "exfoliation_energy_from_a_better_stacking_meV_per_Å2": 24.0, "layer_band_gap_eV": 1.88, "layer_gap_is_direct": false, "layer_least_direct_gap_eV": 2.07, "layer_valence_top_at": "a point 0.6 of the way from Γ to M", "layer_conduction_bottom_at": "Γ", "layer_band_gap_hse06_eV": 2.34, "layer_band_gap_with_spin_orbit_eV": 1.78, "layer_ionisation_energy_eV": 5.89, "layer_electron_affinity_eV": 4.01, "layer_magnetic_order": "none", "layer_thickness_between_outermost_nuclei_Å": 3.87, "layer_strain_when_freed_percent": {"least": -1.1, "greatest": 0.0}, "layer_spacing_in_the_crystal_Å": 6.49, "shortest_contact_between_layers_Å": 3.5}, "ground_state": {"method": "r²SCAN+rVV10", "program": "dft", "energy_above_hull_meV_per_atom": 9, "magnetic_order": "none"}, "notes_on_the_results": {"notes": ["By an estimate from runs of rigid layers, the crystal would gain 0.5 meV/Å² by sliding its layers to another stacking.", "Where the edges lie is less sure than the gap, since other valleys may come close.", "In HSE06, by the DFT code, at the same positions and without spin–orbit coupling, the layer's gap is 2.34 eV, indirect by 0.18 eV. The crystal's gap in HSE06 is 1.70 eV.", "In the DFT code's r²SCAN+rVV10, the layer's gap is 1.78 eV with spin–orbit coupling and 1.88 eV without.", "The shortest contact between the crystal's layers is Au–Te, which may be partly a chemical bond, unlike those in the van der Waals crystals of our tests."]}, "run_times": {"this_property": ["r²SCAN+rVV10 single point, 4 runs: from 12 s (8 atoms, 16 k-points, cell with vacuum) to 23 s (16 atoms, 48 k-points) on 4 vCPUs (AMD EPYC), summing to 62 s.", "r²SCAN+rVV10 single point, 41 runs (16 atoms, 48 k-points): 11 to 17 s each on 16 vCPUs (AMD EPYC), summing to 10 min.", "r²SCAN+rVV10 relaxation in a fixed cell, 4 runs (8 atoms, 16 k-points, cell with vacuum): from 21 s to 24 s (both of those: 5 steps) on 4 vCPUs (AMD EPYC), summing to 93 s.", "r²SCAN+rVV10 single point with band energies, 2 runs (8 atoms, 16 k-points, bands at 31 k-points, cell with vacuum): 11 to 15 s each on 16 vCPUs (AMD EPYC).", "r²SCAN+rVV10 single point with band energies, 10 runs (8 atoms, 16 k-points, cell with vacuum): from 13 s (bands at 4 k-points) to 26 s (bands at 15 k-points) on 4 vCPUs (AMD EPYC), summing to 3.0 min.", "HSE06 single point with band energies, 2 runs: 20 s (8 atoms, 16 k-points, bands at 2 k-points, cell with vacuum) and 34 s (16 atoms, 54 k-points, bands at 5 k-points) on 32 vCPUs (AMD EPYC).", "r²SCAN+rVV10+SOC single point with band energies (8 atoms, 16 k-points, bands at 12 k-points, cell with vacuum): 24 s on 16 vCPUs (AMD EPYC).", "Together these used 3.7 vCPU-hours."]}}